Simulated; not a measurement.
{"material": "amorphous SiO₂/largely crystalline HfO₂ with an oxide layer of 50% Tb and 50% Zr", "family": "dipole layers between amorphous silica and largely crystalline hafnia", "design": {"dopant": "Zr", "codopant": "Tb", "share": 50}, "added_cations_1e14_per_cm2": {"Tb": 3.63, "Zr": 3.63}, "method": "Learned potentials made this structure. NEP89 quenched the two films, and PET-MAD relaxed them, and then, with every mass set to 25 u, melted the middle of the stack at 5000 K, held it at 3200 K for 4.5 ps, cooled it to 1400 K in 9 ps and then to 100 K, and relaxed it. r²SCAN in our DFT code at 500 eV (PAW, Γ point, dipole correction) then relaxed it for up to 12 steps, towards 0.12 eV/Å. Atoms tagged 0 stayed where the potentials put them, and those tagged 2 moved as one body. The undoped stacks' and crystalline oxides' values were calculated beforehand in our DFT code, with the same PAW files. A threshold shift is the vacuum step of a blank, which is the same stack with a layer of HfO₂, less this stack's. The learned potential is poor for open 4f shells, so it melted Y in place of Tb, and only the DFT relaxation tells the two apart. There Tb is trivalent, with its 4f electrons held in the core, so their levels are left out of the gap.", "check_against_measurements": "This method missed its check: for six elements, differences between mean shifts were 0.32 V off, where 0.25 was allowed and predicting no change gives 0.44. That supports a large change's direction, and not its size. The other quantities are unchecked. No measured shift was compared for Tb. No measured shift was compared for Zr.", "limits": "There is no silicon channel, gate metal or fixed charge, and the layer was put at the interface by hand. The potentials have no explicit long-range electrostatics. PET-MAD's energies favour large dipoles more than r²SCAN's do, so it probably exaggerates differences between layers. The slab's free faces can set its gap. The melt's height is fixed by an assumed volume for each oxide, which the added thickness mostly repeats.", "note": "This is one small glass. Its step scatters from glass to glass by 0.6 to 1.2 V, depending on the layer, so only the mean of many is a prediction. A state's shares are as our DFT code divides it among the atoms, and another division would give other shares.", "caution": "Some of these results are doubtful; see the notes after them.", "zero_of_the_shifts": "The blank only adds HfO₂ to HfO₂, which should shift nothing, yet its vacuum step lies 0.26 ± 0.05 V from that of the stack with no layer, for an unknown cause. So the zero of these shifts is unsure by about that much, and those from the blank were mostly more negative than the measured ones.", "threshold_shift_of_all_cells_V": {"mean": -0.348, "standard_error": 0.06, "cells": 125, "mean_from_the_stack_with_no_layer": -0.085}, "r2SCAN": {"vacuum_step_hafnia_less_silica_eV": -1.237, "slab_gap_eV": 4.04, "highest_filled_state_shares": {"O": 0.94, "Si": 0.0, "Hf": 0.05, "Tb": 0.0, "Zr": 0.0}, "lowest_empty_state_shares": {"O": 0.39, "Si": 0.0, "Hf": 0.6, "Tb": 0.0, "Zr": 0.01}, "threshold_shift_V": 0.287, "largest_force_left_eV_per_angstrom": 0.079, "dopants": {"Tb": {"effective_coordination_number": 4.89, "oxygen_bond_angstrom": 2.291, "share_of_its_oxygens_on_Si": 0.57, "share_of_its_oxygens_on_Hf": 0.48}, "Zr": {"effective_coordination_number": 5.46, "oxygen_bond_angstrom": 2.091, "share_of_its_oxygens_on_Si": 0.32, "share_of_its_oxygens_on_Hf": 0.58}}, "Si_O_Si_bridges": 41, "oxygens_on_one_Si": 15, "O_O_bonds": 0}, "structure_from_the_learned_potentials": {"cell_angstrom": [10.5, 10.5, 29.0], "elements": "O O O O Si O O Si O O O Si O O Si O O Si O O O O O O O O O O Si O Si O Si O O Si O Si O O O O Si O Si O O Si O O Si Si Si O O Si O O O O O Si Si O Si Si O Si Si Si O O O O O O O O O O Hf Hf Hf Hf Hf O Hf O O Hf Hf O O O O O O O O Hf O O O Hf Hf O Hf O O Hf Hf O Hf O O Hf O O O O O O Hf O O Hf Hf Hf O O Hf Hf Hf O Hf O O O O O O O O O Tb O O Zr O Zr Tb O O O O O Zr O O Tb O O Zr Tb O O", "tags": "0100001010110000100011001011011001110111011010101010100011111110001101102121212122212111221212222211221212211112222121111221121121112222111112211111111111111111111111", "positions_angstrom": [[1.927, 1.31, 7.465], [5.962, 9.748, 11.486], [3.949, 4.829, 5.694], [0.362, 1.265, 5.344], [1.901, 1.433, 5.832], [4.692, 8.739, 5.21], [7.956, 4.8, 11.922], [2.369, 4.428, 5.824], [0.194, 1.772, 13.144], [0.579, 6.617, 7.268], [9.875, 10.294, 11.699], [3.106, 6.319, 14.721], [9.398, 4.539, 7.045], [5.057, 4.369, 7.894], [8.849, 8.543, 5.889], [2.846, 0.21, 5.318], [7.585, 8.806, 9.724], [0.757, 1.27, 8.581], [10.086, 7.746, 5.168], [2.122, 8.178, 5.689], [7.072, 3.409, 14.713], [0.603, 3.823, 11.738], [7.41, 8.107, 5.257], [7.438, 3.297, 8.27], [5.164, 2.804, 9.801], [5.612, 6.641, 6.503], [1.507, 8.692, 11.511], [6.702, 7.068, 11.505], [5.364, 5.053, 6.464], [2.784, 3.605, 10.232], [4.08, 2.99, 11.09], [6.166, 9.104, 7.328], [8.04, 3.655, 6.793], [2.717, 2.384, 12.52], [0.474, 5.022, 9.394], [8.813, 7.977, 9.074], [9.86, 1.13, 7.777], [7.076, 1.769, 14.52], [4.535, 1.334, 11.416], [0.427, 2.507, 9.588], [2.357, 2.89, 5.27], [5.072, 8.103, 9.579], [7.558, 5.811, 10.748], [6.804, 4.389, 5.982], [1.25, 2.982, 13.044], [1.598, 4.3, 7.279], [0.993, 8.986, 14.089], [5.981, 8.136, 6.02], [7.247, 1.416, 10.64], [1.528, 5.65, 5.069], [5.843, 0.669, 10.574], [9.491, 1.085, 6.19], [6.07, 3.835, 8.998], [8.904, 10.156, 5.738], [3.611, 9.394, 7.516], [0.962, 7.053, 5.75], [1.314, 3.954, 14.285], [10.19, 8.488, 9.69], [8.599, 6.456, 9.658], [1.096, 0.092, 9.641], [6.421, 5.134, 9.851], [6.301, 8.408, 10.644], [2.118, 8.496, 13.009], [8.875, 8.168, 7.464], [4.966, 9.235, 8.407], [0.256, 5.11, 7.783], [6.663, 5.861, 15.352], [1.188, 3.82, 10.228], [3.306, 9.262, 5.916], [0.398, 9.534, 10.684], [5.25, 0.157, 9.149], [8.444, 2.309, 5.97], [2.506, 6.69, 23.869], [1.996, 8.098, 19.874], [2.501, 1.441, 23.872], [10.483, 0.779, 15.712], [6.003, 9.13, 23.928], [9.403, 2.761, 19.963], [4.25, 1.48, 21.918], [4.43, 6.643, 18.577], [9.504, 5.319, 22.397], [4.254, 2.733, 23.502], [0.755, 7.982, 23.499], [5.496, 6.753, 16.76], [7.752, 7.983, 23.499], [10.227, 7.852, 18.637], [0.724, 9.568, 19.206], [7.88, 0.556, 18.503], [7.753, 1.483, 21.917], [0.754, 2.732, 23.5], [0.749, 2.121, 19.98], [2.504, 9.131, 23.931], [6.228, 8.541, 17.023], [0.755, 4.204, 22.111], [0.75, 1.482, 21.916], [2.504, 3.882, 23.929], [9.502, 6.687, 23.87], [7.751, 6.732, 21.915], [1.425, 9.443, 17.274], [0.765, 4.507, 16.187], [6.002, 6.689, 23.869], [9.504, 3.878, 23.923], [3.964, 4.928, 14.583], [2.506, 0.069, 22.403], [3.863, 0.802, 13.324], [6.003, 1.44, 23.872], [6.003, 5.319, 22.398], [4.662, 4.464, 17.383], [9.902, 0.068, 20.318], [7.613, 6.35, 19.757], [4.07, 1.223, 19.595], [7.753, 9.456, 22.112], [6.004, 0.069, 22.402], [9.504, 9.127, 23.923], [6.004, 3.881, 23.926], [7.448, 2.125, 19.73], [4.251, 6.73, 21.912], [4.42, 9.488, 19.175], [9.601, 3.313, 16.17], [2.241, 0.34, 20.207], [5.983, 5.329, 20.306], [4.253, 4.204, 22.112], [4.253, 7.981, 23.499], [3.788, 1.219, 17.62], [2.744, 2.914, 19.706], [7.754, 2.733, 23.5], [6.407, 9.595, 18.644], [4.241, 4.478, 19.304], [4.254, 9.454, 22.113], [2.676, 5.606, 20.288], [0.753, 6.337, 19.608], [3.909, 7.761, 20.044], [9.505, 0.069, 22.4], [0.757, 9.455, 22.113], [2.504, 5.318, 22.399], [7.753, 4.205, 22.11], [6.037, 0.514, 20.251], [9.456, 5.637, 20.276], [5.453, 2.839, 19.606], [7.283, 5.941, 17.866], [0.92, 5.121, 18.139], [9.504, 1.437, 23.872], [0.752, 6.73, 21.915], [2.868, 1.192, 14.952], [9.057, 2.02, 11.551], [9.591, 5.852, 16.093], [9.084, 8.96, 15.06], [9.81, 10.37, 14.011], [1.747, 6.274, 15.645], [1.892, 0.851, 16.661], [6.121, 5.001, 13.377], [5.477, 1.474, 14.303], [3.42, 9.45, 13.095], [1.994, 2.974, 16.721], [4.821, 3.951, 12.111], [4.12, 7.332, 15.473], [9.065, 1.595, 17.072], [8.079, 1.22, 13.363], [6.812, 8.134, 19.818], [4.011, 3.071, 15.898], [0.452, 1.15, 18.244], [7.616, 1.036, 15.842], [7.993, 4.666, 16.409], [0.1, 7.868, 16.127], [2.624, 6.971, 13.284], [7.727, 3.106, 17.886]]}, "structure_after_r2SCAN": {"cell_angstrom": [10.5, 10.5, 29.0], "elements": "O O O O Si O O Si O O O Si O O Si O O Si O O O O O O O O O O Si O Si O Si O O Si O Si O O O O Si O Si O O Si O O Si Si Si O O Si O O O O O Si Si O Si Si O Si Si Si O O O O O O O O O O Hf Hf Hf Hf Hf O Hf O O Hf Hf O O O O O O O O Hf O O O Hf Hf O Hf O O Hf Hf O Hf O O Hf O O O O O O Hf O O Hf Hf Hf O O Hf Hf Hf O Hf O O O O O O O O O Tb O O Zr O Zr Tb O O O O O Zr O O Tb O O Zr Tb O O", "tags": "0100001010110000100011001011011001110111011010101010100011111110001101102121212122212111221212222211221212211112222121111221121121112222111112211111111111111111111111", "positions_angstrom": [[1.927, 1.31, 7.465], [5.942, 9.742, 11.491], [3.949, 4.829, 5.694], [0.362, 1.265, 5.344], [1.901, 1.433, 5.832], [4.692, 8.739, 5.21], [7.996, 4.806, 11.892], [2.369, 4.428, 5.824], [0.275, 1.875, 13.113], [0.579, 6.617, 7.268], [9.832, 10.408, 11.725], [3.132, 6.548, 14.726], [9.398, 4.539, 7.045], [5.057, 4.369, 7.894], [8.849, 8.543, 5.889], [2.846, 0.21, 5.318], [7.565, 8.81, 9.716], [0.757, 1.27, 8.581], [10.086, 7.746, 5.168], [2.122, 8.178, 5.689], [7.066, 3.647, 14.753], [0.634, 3.912, 11.707], [7.41, 8.107, 5.257], [7.438, 3.297, 8.27], [5.18, 2.834, 9.825], [5.612, 6.641, 6.503], [1.47, 8.82, 11.564], [6.714, 7.067, 11.504], [5.364, 5.053, 6.464], [2.822, 3.67, 10.227], [4.103, 3.06, 11.118], [6.166, 9.104, 7.328], [8.04, 3.655, 6.793], [2.775, 2.567, 12.547], [0.483, 5.053, 9.386], [8.812, 8.006, 9.079], [9.86, 1.13, 7.777], [7.104, 2.006, 14.575], [4.529, 1.385, 11.443], [0.474, 2.545, 9.559], [2.357, 2.89, 5.27], [5.066, 8.1, 9.577], [7.585, 5.821, 10.727], [6.804, 4.389, 5.982], [1.277, 3.13, 13.042], [1.598, 4.3, 7.279], [1.001, 9.181, 14.139], [5.981, 8.136, 6.02], [7.228, 1.422, 10.687], [1.528, 5.65, 5.069], [5.824, 0.677, 10.6], [9.491, 1.085, 6.19], [6.076, 3.849, 8.998], [8.904, 10.156, 5.738], [3.611, 9.394, 7.516], [0.962, 7.053, 5.75], [1.253, 4.127, 14.269], [10.152, 8.547, 9.746], [8.617, 6.475, 9.642], [1.077, 0.121, 9.657], [6.446, 5.16, 9.824], [6.291, 8.413, 10.641], [2.119, 8.699, 13.045], [8.875, 8.168, 7.464], [4.966, 9.235, 8.407], [0.256, 5.11, 7.783], [6.613, 6.103, 15.383], [1.225, 3.86, 10.203], [3.306, 9.262, 5.916], [0.347, 9.62, 10.727], [5.242, 0.158, 9.167], [8.444, 2.309, 5.97], [2.483, 7.102, 23.913], [1.969, 8.459, 19.916], [2.479, 1.853, 23.916], [10.495, 1.07, 15.739], [5.981, 9.543, 23.971], [9.381, 3.139, 19.943], [4.228, 1.893, 21.961], [4.41, 7.014, 18.613], [9.482, 5.731, 22.441], [4.231, 3.146, 23.545], [0.732, 8.395, 23.543], [5.501, 7.066, 16.807], [7.73, 8.396, 23.543], [10.204, 8.229, 18.678], [0.721, 9.927, 19.237], [7.868, 0.899, 18.561], [7.73, 1.895, 21.96], [0.731, 3.145, 23.544], [0.704, 2.457, 20.011], [2.482, 9.543, 23.975], [6.179, 8.876, 17.046], [0.733, 4.617, 22.155], [0.727, 1.894, 21.959], [2.481, 4.294, 23.973], [9.48, 7.1, 23.913], [7.728, 7.145, 21.958], [1.463, 9.781, 17.333], [0.764, 4.777, 16.165], [5.979, 7.102, 23.913], [9.481, 4.291, 23.966], [3.967, 5.15, 14.573], [2.483, 0.481, 22.446], [3.896, 1.006, 13.398], [5.981, 1.853, 23.916], [5.981, 5.732, 22.442], [4.649, 4.822, 17.431], [9.931, 0.502, 20.354], [7.609, 6.742, 19.791], [4.048, 1.601, 19.642], [7.731, 9.868, 22.155], [5.981, 0.482, 22.446], [9.482, 9.54, 23.966], [5.982, 4.293, 23.97], [7.417, 2.493, 19.748], [4.229, 7.143, 21.956], [4.404, 9.848, 19.244], [9.597, 3.606, 16.254], [2.228, 0.71, 20.256], [5.955, 5.758, 20.348], [4.231, 4.616, 22.156], [4.231, 8.394, 23.543], [3.824, 1.572, 17.661], [2.713, 3.275, 19.724], [7.731, 3.146, 23.544], [6.364, 9.975, 18.637], [4.214, 4.854, 19.346], [4.231, 9.866, 22.156], [2.652, 5.986, 20.331], [0.736, 6.701, 19.625], [3.879, 8.127, 20.079], [9.483, 0.481, 22.444], [0.735, 9.868, 22.157], [2.481, 5.731, 22.443], [7.73, 4.618, 22.154], [6.013, 0.897, 20.283], [9.444, 6.022, 20.314], [5.425, 3.233, 19.663], [7.284, 6.268, 17.907], [0.926, 5.57, 18.093], [9.481, 1.849, 23.916], [0.73, 7.142, 21.959], [2.889, 1.469, 14.996], [9.04, 2.154, 11.553], [9.578, 6.131, 16.077], [9.112, 9.232, 15.172], [9.851, 10.58, 14.056], [1.749, 6.509, 15.602], [1.887, 1.181, 16.684], [6.129, 5.204, 13.368], [5.521, 1.67, 14.347], [3.392, 9.684, 13.132], [2.025, 3.303, 16.741], [4.894, 4.019, 12.116], [4.105, 7.57, 15.512], [9.068, 1.887, 17.124], [8.132, 1.463, 13.434], [6.91, 8.556, 19.791], [4.093, 3.339, 15.96], [0.446, 1.484, 18.259], [7.621, 1.296, 15.914], [7.978, 4.977, 16.446], [0.142, 8.126, 16.206], [2.678, 7.191, 13.285], [7.667, 3.412, 17.899]]}, "notes_on_the_results": {"known_limit": "Where our DFT code holds a lanthanide's 4f shell in the core, it uses pslibrary's PAW files with an added f projector. That projector was set by agreement with VASP, so a repeat in VASP isn't wholly independent. "}, "run_times": ["melt and quench of 2 cells with the learned potential PET-MAD, 64 runs (166 atoms): 2,493 to 5,575 s each on 4 vCPUs (AMD EPYC, Intel Xeon).", "r²SCAN relaxation in our DFT code, 127 runs (166 atoms): 112 to 939 s each on 16 vCPUs (AMD EPYC, Intel Xeon).", "HSE06 single point in our DFT code, 4 runs (166 atoms): 434 to 899 s each on 16 vCPUs (AMD EPYC, Intel Xeon)."]}